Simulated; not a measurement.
{"formula": "Y4Mg3Au10", "space_group": "Cmce", "property": "orbital make-up of the electronic states", "method": {"name": "r²SCAN, with Löwdin's projections of the states", "program": "our DFT code", "known_error": "In our tests on 61 crystals, our DFT code and VASP agreed within 0.05 eV on a centre and 1 point on a share nine times in ten, but another choice of orbitals often changes a share by 10 to 60% of itself, and typically moves a centre by 0.1 eV, or by 0.3 for an early metal's d and 0.7 for a metal's p."}, "notes": ["Our DFT code projects the states on free atoms' orbitals, made orthogonal by Löwdin's method, and our own script averages over energy, so counts and shares are approximate.", "A shell's centre is the mean energy of the middle 80% of its filled states, over all its element's atoms, and its marks are the means around their 10% and 90% points. Its count includes its share of the bonds, so a formally empty shell has one too.", "Energies are from the Fermi level, and states are counted down to −12 eV, or −17 for Y 4d. A shell may have gaps between its marks, so its centre is a mean and needn't be a level. Weight in a distant band can pull a mark far out, and the centre too.", "Densities of states are of both spins, and are converged to about 5%, except beside narrow peaks and in dips. Those at the Fermi level are averaged over about 0.1 eV, so beside a steep edge they take in its tail.", "The d shell of Y is wide enough to take in part of the neighbours' states, so its weight in the filled states and at the Fermi level can be too high.", "These states are calculated without spin–orbit coupling, which would split Au 5d."], "caution": "Some of these results are doubtful; see the notes after them.", "values": {"filled_shells": {"Y 4d": {"electrons_per_atom": 2.3, "centre_eV": -2.94, "lower_mark_eV": -6.3, "upper_mark_eV": -0.3}, "Au 5d": {"electrons_per_atom": 9.7, "centre_eV": -4.96, "lower_mark_eV": -6.2, "upper_mark_eV": -3.5}}, "states_at_the_fermi_level_per_eV_per_atom": 0.43, "mean_states_per_eV_per_atom_in_ranges_from_the_fermi_level": {"−1.5 to 0 eV": 0.35, "−0.3 to 0 eV": 0.45, "0 to 0.3 eV": 0.46, "0 to 1.5 eV": 0.43}, "shares_at_the_fermi_level_percent": {"Y 4d": 47, "Au 5d": 7, "the rest": 46}, "states_at_the_fermi_level_per_eV_per_atom_of_its_element": {"Y 4d": 0.87, "Au 5d": 0.049}}, "structure": {"cell": {"a": 13.684, "b": 9.994, "c": 10.025}, "sites": [["Y", "8d", 0.3028, 0, 0], ["Y", "8f", 0, 0.1971, 0.2998], ["Mg", "4a", 0, 0, 0], ["Mg", "8e", 0.25, 0.2394, 0.25], ["Au", "8f", 0, 0.0985, 0.5979], ["Au", "16g", 0.1418, 0.0175, 0.7943], ["Au", "16g", 0.1418, 0.2064, 0.0143]], "relaxed_in": "r²SCAN", "starting_structure": "a calculated one from the Materials Cloud three-dimensional crystals database, as copied in the data set Massive Atomic Diversity"}, "ground_state": {"method": "r²SCAN", "program": "our DFT code", "energy_above_hull_meV_per_atom": 0, "magnetic_order": "none"}, "notes_on_the_results": {"notes": ["Within 1.5 eV of the Fermi level the density of states, per eV and atom and averaged over about 0.1 eV, is highest (0.54) at +0.45 eV. Within 1.5 eV of the Fermi level it is lowest (0.28) at +1.30 eV.", "The rest of the states lies in shells that aren't named, such as most elements' outer s, or in no orbital, as between the atoms. At the Fermi level it is so large that the named shells are a poor description. Most metals' empty p shells aren't projected on, so their neighbours' counts and shares take in part of that weight."]}, "run_times": {"this_property": ["Our DFT code, r²SCAN single point with density of states (34 atoms, 100 k-points, 448-point k-mesh for the density of states): 3.2 min on 16 vCPUs (AMD EPYC)."]}}